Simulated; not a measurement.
{"formula": "PuCuSbH", "space_group": "P3m1", "property": "effective masses", "method": {"name": "r²SCAN without spin–orbit coupling or phonons, as the bare bands' conductivity masses, averaged over each edge's carriers at 300 K", "program": "The DFT code and BoltzTraP2 26.3.1", "known_error": "Our tests don't cover masses that fail their checks, or that are from a gap under 0.1 eV."}, "notes": ["The magnetic cell is 4 times as large as the crystal's primitive cell. That folds the bands, so the next band can be the same one, brought from another wavevector.", "In reality an actinide's 5f bands are much changed by spin–orbit coupling and by correlation, which are left out, so the figures for any edge that is made of them are only a rough guide.", "The remaining notes are on the crystal's structure and ground state.", "A partly filled 5f shell has several states in r²SCAN, and a calculation can end in one that is up to 0.1 eV per atom above the lowest, with another gap and another ranking of the magnetic orders. In our tests, r²SCAN's volumes for metals with moments on plutonium ran from 6% too small to 10% too large.", "The ground state's moments on plutonium are the spins alone, without the orbital moments that spin–orbit coupling brings. The real moments on plutonium, and their order, may be quite different, and in many such metals they vanish.", "r²SCAN puts the filled 5f levels of plutonium too high and the empty ones too low, so the real gap may be much wider than r²SCAN's.", "r²SCAN can choose the wrong magnetic order, or give one to a crystal that really has none."], "caution": "Some of these results are doubtful; see the notes after them.", "values": {"electron_mass_mₑ": null, "hole_mass_mₑ": null}, "structure": {"cell": {"a": 4.307, "c": 4.427}, "sites": [["Pu", "1a", 0, 0, 0], ["Cu", "1b", "1/3", "2/3", 0.4085], ["Sb", "1c", "2/3", "1/3", 0.537], ["H", "1b", "1/3", "2/3", 0.0411]], "relaxed_in": "r²SCAN", "starting_structure": "a calculated one from the Alexandria database"}, "ground_state": {"method": "r²SCAN", "program": "dft", "energy_above_hull_meV_per_atom": 0, "magnetic_order": "antiferromagnetic"}, "notes_on_the_results": {"notes": ["Carrier masses, by BoltzTraP2 on the DFT code's bands in r²SCAN without spin–orbit coupling, whose gap is 0.09 eV. They are averaged over the carriers in all of a band edge's valleys at 300 K, with one relaxation time, and over magnetic domains. The figures in these notes are only a guide, and aren't given as values.", "Electrons: 12.4 mₑ in the ab plane and 24.4 along c, with a harmonic mean of 14.8. Their density-of-states mass, with all bands and valleys, is 15.5 mₑ. At the edge's own wavevector, the next band of its spin lies 0.04 eV higher. Among the states within 0.1 eV of the edge, that vertical distance falls to zero.", "Holes: 0.58 mₑ in the ab plane and 1.41 along c, with a harmonic mean of 0.72. Their density-of-states mass, with all bands and valleys, is 1.20 mₑ. At the edge's own wavevector, the next band of its spin lies 0.17 eV lower. Among the states within 0.1 eV of the edge, that vertical distance falls to about 0.10 eV.", "With a gap under 0.1 eV the masses are unsure, since a slight error in the levels could close it, or change a light mass greatly.", "A check of the slopes at some points suggests that the interpolation makes the electrons about 8% too heavy.", "The remaining notes are on the crystal's structure and ground state.", "In its magnetic order, a distortion strains the crystal by up to 0.3% and shifts atoms by up to 0.01 Å, which is averaged out in the structure that is given."]}, "run_times": {"this_property": ["r²SCAN single point with band energies, 7 runs (16 atoms, 960 k-points, spin-polarised): from 6.6 min (bands at 1 k-point) to 10 min (bands at 320 k-points) on 16 vCPUs (AMD EPYC), summing to 53 min.", "BoltzTraP2, band interpolation and Boltzmann transport (16 atoms, 12 bands, 740 irreducible k-points): 31 s on 4 vCPUs (Intel Xeon).", "Together these used 14 vCPU-hours."]}}